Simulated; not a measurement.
{"material": "amorphous SiO₂/largely crystalline HfO₂ with an oxide layer of 75% La and 25% Sm", "family": "dipole layers between amorphous silica and largely crystalline hafnia", "design": {"dopant": "La", "codopant": "Sm", "share": 25}, "added_cations_1e14_per_cm2": {"La": 5.44, "Sm": 1.81}, "method": "Learned potentials made this structure. NEP89 quenched the two films, and PET-MAD relaxed them, and then, with every mass set to 25 u, melted the middle of the stack at 5000 K, held it at 3200 K for 4.5 ps, cooled it to 1400 K in 9 ps and then to 100 K, and relaxed it. r²SCAN in our DFT code at 500 eV (PAW, Γ point, dipole correction) then relaxed it for up to 12 steps, towards 0.12 eV/Å. Atoms tagged 0 stayed where the potentials put them, and those tagged 2 moved as one body. The undoped stacks' and crystalline oxides' values were calculated beforehand in our DFT code, with the same PAW files. A threshold shift is the vacuum step of a blank, which is the same stack with a layer of HfO₂, less this stack's. The learned potential is poor for open 4f shells, so it melted Y in place of Sm, and only the DFT relaxation tells the two apart. There Sm is trivalent, with its 4f electrons held in the core, so their levels are left out of the gap.", "check_against_measurements": "This method missed its check: for six elements, differences between mean shifts were 0.32 V off, where 0.25 was allowed and predicting no change gives 0.44. That supports a large change's direction, and not its size. The other quantities are unchecked. No measured shift was compared for Sm.", "limits": "There is no silicon channel, gate metal or fixed charge, and the layer was put at the interface by hand. The potentials have no explicit long-range electrostatics. PET-MAD's energies favour large dipoles more than r²SCAN's do, so it probably exaggerates differences between layers. The slab's free faces can set its gap. The melt's height is fixed by an assumed volume for each oxide, which the added thickness mostly repeats.", "note": "This is one small glass. Its step scatters from glass to glass by 0.6 to 1.2 V, depending on the layer, so only the mean of many is a prediction. A state's shares are as our DFT code divides it among the atoms, and another division would give other shares.", "caution": "Some of these results are doubtful; see the notes after them.", "zero_of_the_shifts": "The blank only adds HfO₂ to HfO₂, which should shift nothing, yet its vacuum step lies 0.26 ± 0.05 V from that of the stack with no layer, for an unknown cause. So the zero of these shifts is unsure by about that much, and those from the blank were mostly more negative than the measured ones.", "threshold_shift_of_all_cells_V": {"mean": -0.629, "standard_error": 0.072, "cells": 127, "mean_from_the_stack_with_no_layer": -0.373}, "r2SCAN": {"vacuum_step_hafnia_less_silica_eV": 0.248, "slab_gap_eV": 3.648, "highest_filled_state_shares": {"Si": 0.0, "O": 0.94, "Hf": 0.05, "La": 0.0, "Sm": 0.0}, "lowest_empty_state_shares": {"Si": 0.08, "O": 0.44, "Hf": 0.06, "La": 0.4, "Sm": 0.01}, "threshold_shift_V": -1.788, "largest_force_left_eV_per_angstrom": 0.115, "dopants": {"La": {"effective_coordination_number": 4.9, "oxygen_bond_angstrom": 2.384, "share_of_its_oxygens_on_Si": 0.21, "share_of_its_oxygens_on_Hf": 0.86}, "Sm": {"effective_coordination_number": 6.03, "oxygen_bond_angstrom": 2.344, "share_of_its_oxygens_on_Si": 0.46, "share_of_its_oxygens_on_Hf": 0.69}}, "Si_O_Si_bridges": 42, "oxygens_on_one_Si": 12, "O_O_bonds": 0}, "structure_from_the_learned_potentials": {"cell_angstrom": [10.5, 10.5, 30.0], "elements": "Si O Si O O O O Si Si Si O Si Si O O O O O Si O O O Si Si O O Si O O Si Si O Si O O O O O Si O O Si O O O O O Si Si O O O O Si Si O O O O O O Si Si O O O O Si O Si O O O Hf Hf O Hf Hf O Hf Hf O O O O O O O O O Hf Hf Hf O O O O O O O Hf Hf Hf Hf O O O O Hf O O O Hf O O Hf O O O O O Hf O O O O O Hf O O O O Hf O Hf Hf Hf Hf O O O O O Hf O O O La O O O O La O Sm La Sm O La La La O O O", "tags": "11111001000011011001110101010110000100111000010100101100000111001011101122211121121121111122211112121112121211111212221211212212111211111211122111111111111111111111", "positions_angstrom": [[7.452, 6.692, 10.013], [3.988, 2.212, 13.396], [1.84, 4.321, 10.779], [1.848, 3.267, 11.993], [7.192, 0.346, 9.933], [4.228, 0.771, 6.123], [3.615, 0.023, 8.478], [10.033, 5.846, 10.047], [8.544, 1.323, 6.239], [1.654, 8.799, 6.743], [7.317, 7.693, 6.22], [6.32, 3.353, 6.275], [8.001, 4.069, 10.899], [7.15, 3.007, 10.098], [10.498, 6.438, 8.664], [7.08, 5.454, 11.031], [9.184, 4.494, 9.834], [3.289, 8.769, 6.574], [4.272, 9.977, 7.092], [6.685, 7.974, 10.574], [6.064, 1.752, 15.077], [2.479, 8.488, 14.057], [1.027, 1.058, 5.954], [5.77, 3.003, 9.277], [3.034, 5.487, 8.14], [4.974, 1.813, 10.035], [7.544, 6.204, 6.863], [8.99, 6.981, 10.576], [8.376, 9.32, 8.103], [5.819, 0.606, 10.782], [0.527, 10.418, 11.043], [3.107, 3.1, 7.249], [0.102, 6.146, 7.084], [7.594, 2.522, 5.69], [7.888, 10.376, 5.823], [0.364, 0.857, 12.34], [9.104, 5.886, 6.556], [1.35, 9.315, 8.285], [5.242, 1.209, 13.801], [9.76, 0.011, 10.023], [0.693, 5.492, 11.132], [2.081, 4.222, 7.784], [1.308, 1.248, 7.56], [0.946, 4.78, 6.777], [2.177, 1.953, 5.176], [5.122, 4.341, 15.685], [8.712, 1.345, 7.883], [5.065, 8.148, 10.726], [7.343, 9.203, 6.823], [6.665, 4.953, 6.282], [6.057, 0.994, 12.352], [1.139, 9.95, 5.696], [1.55, 2.326, 14.415], [3.996, 5.632, 9.427], [8.544, 0.18, 9.007], [5.803, 9.532, 7.215], [6.145, 2.661, 7.753], [0.892, 7.412, 6.435], [7.179, 6.339, 8.442], [4.672, 10.236, 14.2], [1.518, 3.763, 9.283], [2.642, 3.091, 13.477], [2.012, 0.276, 8.671], [4.918, 3.121, 5.438], [3.182, 5.218, 10.779], [10.025, 1.533, 5.594], [1.748, 0.605, 10.196], [9.225, 4.55, 15.534], [5.118, 4.48, 9.305], [3.613, 2.255, 5.949], [4.479, 7.176, 9.534], [0.797, 9.013, 11.774], [2.028, 9.732, 22.975], [9.034, 8.06, 24.105], [0.295, 5.624, 22.497], [3.413, 0.737, 17.308], [9.064, 2.721, 21.964], [5.744, 2.831, 16.911], [9.043, 4.634, 23.002], [4.637, 8.289, 13.933], [5.634, 7.792, 20.056], [7.285, 6.815, 24.233], [4.453, 2.934, 18.436], [7.43, 1.198, 21.741], [5.532, 1.668, 23.68], [0.108, 6.447, 20.632], [7.24, 9.098, 20.316], [2.859, 4.626, 13.94], [0.252, 1.511, 17.619], [5.576, 1.497, 20.173], [3.775, 0.332, 23.512], [7.276, 0.332, 23.524], [5.531, 8.068, 24.099], [1.947, 10.499, 19.431], [3.858, 3.776, 21.331], [1.514, 8.013, 18.132], [8.944, 10.318, 18.586], [3.786, 9.254, 24.815], [10.168, 4.891, 14.219], [9.035, 1.664, 23.695], [0.064, 0.643, 19.557], [0.575, 9.753, 13.823], [1.827, 1.654, 16.47], [3.795, 5.627, 22.495], [3.918, 6.215, 20.461], [2.034, 1.668, 23.677], [9.863, 4.769, 16.996], [2.023, 7.161, 22.298], [3.284, 5.116, 15.99], [3.622, 1.213, 21.681], [0.313, 1.245, 21.652], [4.037, 5.633, 17.774], [2.011, 2.742, 21.873], [5.545, 4.641, 22.992], [8.952, 2.081, 19.91], [0.274, 0.33, 23.522], [5.525, 7.16, 22.293], [3.784, 6.813, 24.236], [9.235, 6.874, 18.484], [0.28, 9.25, 24.824], [8.895, 2.955, 15.418], [7.366, 0.593, 19.698], [7.274, 9.253, 24.824], [1.604, 6.388, 15.954], [2.044, 4.638, 22.994], [0.285, 6.809, 24.242], [7.298, 3.716, 21.363], [7.3, 5.624, 22.495], [0.251, 3.751, 21.431], [1.52, 5.08, 18.874], [6.102, 7.428, 18.241], [5.533, 9.733, 22.963], [3.343, 4.493, 19.254], [2.271, 2.54, 19.81], [0.567, 6.3, 17.74], [9.042, 7.793, 20.281], [5.565, 2.667, 21.884], [2.03, 8.063, 24.104], [6.556, 7.798, 14.343], [7.393, 6.284, 20.527], [10.362, 9.282, 20.456], [9.037, 7.157, 22.297], [9.028, 9.728, 22.978], [3.688, 1.073, 19.392], [6.827, 1.307, 17.825], [2.452, 3.51, 16.692], [4.269, 7.091, 15.5], [8.514, 4.574, 19.121], [4.526, 7.543, 12.102], [6.941, 4.252, 17.615], [1.408, 10.307, 15.612], [8.552, 3.641, 12.295], [8.698, 0.794, 16.467], [9.516, 0.398, 14.402], [6.165, 6.203, 16.52], [8.243, 6.798, 13.408], [9.92, 2.47, 13.505], [10.093, 8.019, 14.053], [1.39, 6.542, 13.54], [2.901, 8.858, 16.654], [2.077, 8.345, 20.358], [4.892, 9.751, 10.715], [4.316, 9.284, 19.708], [7.979, 5.588, 15.327]]}, "structure_after_r2SCAN": {"cell_angstrom": [10.5, 10.5, 30.0], "elements": "Si O Si O O O O Si Si Si O Si Si O O O O O Si O O O Si Si O O Si O O Si Si O Si O O O O O Si O O Si O O O O O Si Si O O O O Si Si O O O O O O Si Si O O O O Si O Si O O O Hf Hf O Hf Hf O Hf Hf O O O O O O O O O Hf Hf Hf O O O O O O O Hf Hf Hf Hf O O O O Hf O O O Hf O O Hf O O O O O Hf O O O O O Hf O O O O Hf O Hf Hf Hf Hf O O O O O Hf O O O La O O O O La O Sm La Sm O La La La O O O", "tags": "11111001000011011001110101010110000100111000010100101100000111001011101122211121121121111122211112121112121211111212221211212212111211111211122111111111111111111111", "positions_angstrom": [[7.425, 6.772, 9.994], [3.964, 2.362, 13.365], [1.825, 4.373, 10.77], [1.803, 3.32, 11.978], [7.187, 0.383, 9.929], [4.228, 0.771, 6.123], [3.615, 0.023, 8.478], [10.007, 5.902, 10.064], [8.544, 1.323, 6.239], [1.654, 8.799, 6.743], [7.317, 7.693, 6.22], [6.32, 3.353, 6.275], [7.912, 4.185, 10.922], [7.127, 3.069, 10.122], [10.498, 6.438, 8.664], [6.982, 5.558, 10.99], [9.144, 4.555, 9.892], [3.289, 8.769, 6.574], [4.272, 9.977, 7.092], [6.649, 8.058, 10.518], [6.012, 1.916, 15.06], [2.364, 8.671, 14.01], [1.027, 1.058, 5.954], [5.763, 3.042, 9.274], [3.034, 5.487, 8.14], [4.963, 1.85, 10.011], [7.544, 6.204, 6.863], [8.961, 7.048, 10.555], [8.376, 9.32, 8.103], [5.809, 0.661, 10.784], [0.519, 10.438, 11.048], [3.107, 3.1, 7.249], [0.102, 6.146, 7.084], [7.594, 2.522, 5.69], [7.888, 10.376, 5.823], [0.321, 0.894, 12.328], [9.104, 5.886, 6.556], [1.35, 9.315, 8.285], [5.193, 1.344, 13.8], [9.764, 0.043, 10.007], [0.691, 5.556, 11.119], [2.081, 4.222, 7.784], [1.308, 1.248, 7.56], [0.946, 4.78, 6.777], [2.177, 1.953, 5.176], [5.0, 4.529, 15.669], [8.712, 1.345, 7.883], [5.029, 8.207, 10.702], [7.343, 9.203, 6.823], [6.665, 4.953, 6.282], [6.02, 1.08, 12.351], [1.139, 9.95, 5.696], [1.519, 2.408, 14.395], [3.997, 5.664, 9.421], [8.544, 0.18, 9.007], [5.803, 9.532, 7.215], [6.145, 2.661, 7.753], [0.892, 7.412, 6.435], [7.179, 6.339, 8.442], [4.602, 10.38, 14.208], [1.504, 3.784, 9.28], [2.593, 3.198, 13.469], [2.012, 0.276, 8.671], [4.918, 3.121, 5.438], [3.19, 5.228, 10.764], [10.025, 1.533, 5.594], [1.746, 0.614, 10.193], [9.165, 4.7, 15.605], [5.123, 4.521, 9.254], [3.613, 2.255, 5.949], [4.454, 7.218, 9.512], [0.743, 9.028, 11.761], [1.904, 10.084, 22.98], [8.91, 8.413, 24.111], [0.171, 5.976, 22.502], [3.255, 0.92, 17.341], [8.943, 3.068, 21.99], [5.67, 3.07, 16.907], [8.92, 4.987, 23.008], [4.502, 8.44, 13.877], [5.483, 8.144, 20.09], [7.161, 7.168, 24.239], [4.32, 3.178, 18.362], [7.298, 1.559, 21.756], [5.408, 2.021, 23.685], [-0.053, 6.754, 20.601], [7.096, 9.419, 20.357], [2.752, 4.746, 13.924], [0.131, 1.673, 17.636], [5.467, 1.881, 20.177], [3.651, 0.686, 23.518], [7.152, 0.685, 23.529], [5.408, 8.422, 24.104], [1.822, 10.859, 19.554], [3.743, 4.141, 21.341], [1.373, 8.323, 18.124], [8.802, 10.555, 18.672], [3.663, 9.608, 24.821], [10.111, 5.002, 14.282], [8.911, 2.017, 23.701], [-0.072, 0.936, 19.609], [0.456, 9.859, 13.837], [1.694, 1.809, 16.476], [3.671, 5.98, 22.501], [3.823, 6.566, 20.443], [1.91, 2.021, 23.683], [9.774, 5.006, 17.062], [1.899, 7.514, 22.304], [3.147, 5.27, 15.993], [3.529, 1.59, 21.703], [0.183, 1.606, 21.666], [3.947, 5.85, 17.73], [1.887, 3.094, 21.886], [5.421, 4.994, 22.998], [8.822, 2.389, 19.919], [0.15, 0.683, 23.528], [5.401, 7.513, 22.298], [3.66, 7.166, 24.242], [9.087, 7.201, 18.451], [0.156, 9.603, 24.829], [8.839, 3.101, 15.528], [7.228, 0.912, 19.74], [7.15, 9.606, 24.829], [1.496, 6.596, 15.986], [1.92, 4.991, 22.999], [0.161, 7.162, 24.248], [7.186, 4.076, 21.372], [7.176, 5.978, 22.5], [0.124, 4.101, 21.442], [1.465, 5.418, 18.892], [5.778, 7.895, 18.21], [5.41, 10.086, 22.969], [3.257, 4.77, 19.267], [2.192, 2.894, 19.829], [0.446, 6.592, 17.771], [8.9, 8.13, 20.272], [5.441, 3.017, 21.904], [1.907, 8.416, 24.109], [6.41, 7.912, 14.306], [7.251, 6.642, 20.511], [10.248, 9.593, 20.522], [8.913, 7.51, 22.303], [8.904, 10.08, 22.983], [3.58, 1.368, 19.428], [6.733, 1.549, 17.834], [2.26, 3.69, 16.661], [4.102, 7.259, 15.422], [8.404, 4.866, 19.174], [4.475, 7.612, 12.071], [6.81, 4.51, 17.676], [1.265, 10.441, 15.625], [8.39, 3.874, 12.37], [8.573, 0.888, 16.518], [9.375, 0.499, 14.396], [6.044, 6.492, 16.544], [8.092, 6.848, 13.412], [9.82, 2.589, 13.518], [9.963, 8.114, 14.002], [1.272, 6.682, 13.562], [2.842, 9.04, 16.655], [1.955, 8.678, 20.368], [4.874, 9.813, 10.714], [4.193, 9.685, 19.822], [7.901, 5.702, 15.343]]}, "notes_on_the_results": {"known_limit": "Where our DFT code holds a lanthanide's 4f shell in the core, it uses pslibrary's PAW files with an added f projector. That projector was set by agreement with VASP, so a repeat in VASP isn't wholly independent. "}, "run_times": ["melt and quench of 2 cells with the learned potential PET-MAD, 64 runs (164 atoms): 2,258 to 6,462 s each on 4 vCPUs (AMD EPYC, Intel Xeon).", "r²SCAN relaxation in our DFT code, 128 runs (164 atoms): 135 to 974 s each on 16 vCPUs (AMD EPYC, Intel Xeon).", "HSE06 single point in our DFT code, 4 runs (164 atoms): 419 to 680 s each on 16 vCPUs (AMD EPYC, Intel Xeon)."]}